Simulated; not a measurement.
{"formula": "La3ZrIn12", "space_group": "P4/mmm", "property": "optical response and colour of a metal", "method": {"name": "r²SCAN", "program": "dft", "known_error": "In our tests on 21 metals, its reflectance near 633 nm missed the measured one by 4 percentage points in the median, but by 19 to 28 in copper, TiN and AuAl₂, and in an earlier test by 38 in VN."}, "notes": ["The spectrum is that of independent particles, without local fields or spin–orbit coupling. The free electrons' damping isn't calculated, but taken as 0.1 eV. The transitions between bands are smeared by 0.1 eV, and their lifetimes, which would smooth peaks and dips, are left out.", "A reflectance is a flat surface's at normal incidence, and the colour is that of its mirror reflection in daylight. They and ε are means over polarisations. The film is free-standing and has that mean ε, and the sunlight is AM1.5G. The sphere is far smaller than the wavelength, and a value for a range is a mean over photon energy.", "r²SCAN misplaces the f levels of La, so the transitions from or to them are unreliable.", "The lowest plasmon is taken as the first energy at which ε₁ rises through zero with an ε₂ under 2, or under 5 if that zero is sharp. The strongest peak of energy loss can lie far higher. Over 8 eV ε₁ often grazes zero, so the plasmon can be many eV wide, and another zero could have counted. Its energy hasn't been tested against measurement."], "values": {"unscreened_plasma_energy_of_free_electrons_eV": 4.54, "least_unscreened_plasma_energy_over_polarisations_eV": 4.12, "polarisation_of_plasmon_and_onset": "across c", "lowest_plasmon_eV": 12.03, "interband_onset_eV": null, "reflectance_percent": {"450 nm": 65, "550 nm": 69, "633 nm": 69, "650 nm": 69}, "permittivity_at_633_nm": {"ε1": -14, "ε2": 25}, "interband_ε2": {"0.5 eV": 89, "0.75 eV": 39, "1 eV": 31, "1.25 eV": 37, "1.5 eV": 35, "2 eV": 24, "3 eV": 9.6, "5 eV": 8.8}, "plasmonic_quality_−ε1/ε2_at_633_nm": 0.55, "colour_CIELAB": {"L*": 86, "a*": -2, "b*": 4, "C*": 4}, "sunlight_absorbed_by_an_opaque_piece_percent": 31, "daylight_through_a_10_nm_film_percent": 20, "width_of_hyperbolic_range_eV": 0.0, "absorption_of_a_small_sphere_in_water_um2_per_um3": {"400 to 700 nm": 16, "700 to 1350 nm": 3.9}, "mean_interband_ε2_from_800_to_2500_nm": 40}, "structure": {"cell": {"a": 4.696, "c": 18.772}, "sites": [["La", "1a", 0, 0, 0], ["La", "2g", 0, 0, 0.2599], ["Zr", "1b", 0, 0, 0.5], ["In", "1c", 0.5, 0.5, 0], ["In", "1d", 0.5, 0.5, 0.5], ["In", "2h", 0.5, 0.5, 0.254], ["In", "4i", 0, 0.5, 0.1292], ["In", "4i", 0, 0.5, 0.3861]], "relaxed_in": "r²SCAN", "starting_structure": "a calculated one from the Alexandria database"}, "ground_state": {"method": "r²SCAN", "program": "dft", "energy_above_hull_meV_per_atom": 17, "magnetic_order": "none"}, "notes_on_the_results": {"notes": ["The free electrons' plasma energy is 4.54 eV (4.7 across c and 4.1 along c). The plasmon is given for light polarised across c, where the crystal conducts best. With the transitions between bands, the lowest plasmon lies at 12.03 eV, where that polarisation's ε₁ rises through zero and ε₂, with the free electrons' part, is 0.20.", "For light polarised across c, the ε₂ of the transitions between bands is already over 1 at 0.3 eV, the lowest energy that is looked at, so no onset is given. A clear window, in which it stays under 1 just above the plasmon, is looked for only where the plasmon lies under 5 eV.", "The absorption of a small sphere of it in water has no strong, clear peak between 0.5 and 5 eV, but rises to 60 μm² per μm³ by 5 eV. The sphere's plasmon needs ε₁ near −3.5 and a small ε₂."]}, "run_times": {"this_property": ["r²SCAN single point with independent-particle optics (16 atoms, 243 k-points, 258 bands, k·p interpolation between the k-points): 71 s on 16 vCPUs (AMD EPYC)."]}}